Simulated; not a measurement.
{"formula": "NiTa2O6", "space_group": "P321", "property": "a calculation that gave no result", "of": {"calculation": "magnetocrystalline anisotropy", "settings": {"functional": "r2SCAN", "self-consistent": false}}, "method": {"name": "magnetocrystalline anisotropy, for the crystal as relaxed in r²SCAN+U (U = 2.4 eV on Ni)", "program": "dft"}, "notes": ["The remaining notes are on the crystal's structure and ground state.", "In our tests on oxides of divalent Mn or Ni, the gap in r²SCAN with a U was mostly too narrow, by up to 1.8 eV.", "With spin–orbit coupling a gap in r²SCAN+U is usually too narrow, so it needn't be nearer the real one than the gap without.", "r²SCAN+U can choose the wrong magnetic order, or give one to a crystal that really has none."], "caution": "The crystal's structure or ground state is in some doubt; see the notes after the results.", "structure": {"cell": {"a": 8.646, "c": 4.571}, "sites": [["Ni", "1a", 0, 0, 0], ["Ni", "2d", "1/3", "2/3", 0.4952], ["Ta", "3e", 0.6376, 0, 0], ["Ta", "3f", 0.3034, 0, 0.5], ["O", "6g", 0.1021, 0.5427, 0.7385], ["O", "6g", 0.1103, 0.8796, 0.7643], ["O", "6g", 0.2118, 0.7793, 0.2572]], "relaxed_in": "r²SCAN+U (U = 2.4 eV on Ni)", "starting_structure": "a calculated one from the Alexandria database"}, "ground_state": {"method": "r²SCAN+U", "program": "dft", "energy_above_hull_meV_per_atom": 0, "magnetic_order": "ferrimagnetic", "kind_of_order_is_decided_in_this_method": false}, "notes_on_the_results": {"notes": ["The anisotropy is not settled, since the spins' response to spin–orbit coupling comes out unstable. An unstable response may be the method's fault, or the calculated collinear order may be no minimum.", "The remaining notes are on the crystal's structure and ground state.", "The magnetic order is undecided, since the lowest states are too close to rank with confidence.", "The gap depends on the order: in r²SCAN+U and on the same k-points, another state, with opposed spins and no net moment, has a gap that is 0.12 eV wider."]}, "run_times": {"this_calculation": ["r²SCAN single point with force-theorem magnetic anisotropy, stopped by an error, 3 runs (27 atoms, 36 k-points, spin-polarised): 59 s to 2.2 min each on 16 vCPUs (AMD EPYC), summing to 4.6 min."]}}